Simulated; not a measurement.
{"material": "Re on BeTe(001)", "family": "semiconductors under one contact", "design": {"semiconductor": "BeTe", "face": "(001)", "contact": "Re"}, "name": "Re on BeTe(001)", "semiconductor": "BeTe", "semiconductor_face": "(001)", "contact": "Re", "contact_structure": "hcp", "contact_space_group": "P6_3/mmc", "spin": "none, so any magnetic order is left out", "terminating_element": null, "segregated_element": null, "method": "Periodic cells of alternating semiconductor and contact, each with two interfaces and its own orientation of the contact, which takes the strain. The learned potential PET-MAD chose each cell's endings and arrangement. Our DFT code then relaxed all but the semiconductor's middle in r²SCAN (PAW, 480 eV). A barrier joins r²SCAN's Fermi level to the bulk's HSE06 band edges through the electrostatic potential in that middle, with spin–orbit coupling in the valence edge. It and the interface energy are means of the cell's two interfaces. The interface energy is against the bulk semiconductor and the strained contact, whose strain energy is the learned potential's, at the chemical potentials given, and against the pure element for any added atoms. A relaxation has settled once its forces are under 0.12 eV/Å and the next step promises under 0.03 eV, or once they are under 0.35 eV/Å and two steps have gained under 0.03 eV.", "check_against_measurements": {"summary": "The calculated electron barriers were compared with 84 published values, for cleanly laid metals and a few silicides on 16 semiconductors, and their difference between two semiconductors under one contact was 0.42 eV off (root mean square), or 0.38 eV without two partly finished cases. Diamond, SiC, GaN and ZnO were then set aside, as their barriers had been 0.6 to 1.2 eV off in separate checks of changing the contact, and on the other eleven it was 0.30 eV off, against 0.58 eV for predicting none, with barriers that were 0.16 eV too low on average, and nearly 0.4 eV on ZnS, ZnTe and CdTe. The difference between two contacts on one III–V crystal was worse than predicting none, and so was that between two nitrides or other such compounds on Si or Ge. On Ge, counting a later comparison, six of the seven contacts that were calculated under 0.35 eV measure 0.49 to 0.60. The ordered alloys, InAs, GaSb, AlSb, AlP, BP, BAs, BeTe, CdSe, the polar faces of CdS, compound contacts on any of these but Si and Ge, hole barriers, interface energies and the effect of changing the face are unchecked.", "properties": {"electron barrier": {"bar": "missed, with an error in a change of 0.42 eV, against a bar of 0.40 and 1.50 for predicting no change, once two partly finished cases are counted", "least_change_taken_as_resolved": "0.45 eV"}}, "failed": {"a barrier's change between two contacts on one III–V crystal": "an error in a change of 0.22 eV, against a bar of 0.40 and 0.17 for predicting no change", "a barrier's change between two nitrides or other such compounds on Si or Ge": "an error in a change of 0.36 eV, against a bar of 0.40 and 0.26 for predicting no change"}}, "notes": ["every interface is clean and at 0 K; the search lets the outer 3 to 4 Å of each crystal mix, which for a reactive metal can take up most or all of the contact, as that may be only 11 Å thick", "the search is short and can miss the lowest arrangement, and the barriers have no image lowering or band bending", "the k-mesh is shifted to leave out the zone's centre, so states at a band's very edge aren't sampled; a negative barrier means that the Fermi level lies in the band, and its size is rough", "VASP supplied the band edges' small steps from the k-mesh to the true extrema, and the spin–orbit shift"], "caution": "Some of these results are doubtful; see the notes after them.", "electron_barrier_eV": 2.28, "hole_barrier_eV": 0.13, "hse06_band_gap_eV": 2.41, "interface_energy_J_per_m2": 1.97, "values_are": "means over the cells", "cells_without_a_result": 0, "barrier_standard_error_eV": 0.17, "barrier_standard_error_is": "from the difference between a cell's two interfaces", "chemical_potentials_against_the_elements_eV": {"Be": -0.47, "Te": -0.47, "Re": 0.0}, "cells": [{"contact_face": "(0001)", "contact_strains_percent": [2.6, -1.3], "area_angstrom2": 80.1, "formula": "Be38Re72Te46", "electron_barrier_eV": 2.24, "hole_barrier_eV": 0.17, "interface_energy_J_per_m2": 1.87, "rough_electron_barriers_at_the_semiconductors_upper_and_lower_faces_from_the_field_in_its_middle_eV": [2.12, 2.35], "k_mesh": [6, 2, 1], "largest_force_eV_per_angstrom": 0.118, "relaxation_settled": true, "thickest_mixed_layer_angstrom": 0.0, "contact_atoms": 72, "contact_atoms_over_3.6_angstrom_from_the_semiconductors": 48, "structure_from_the_learned_potential": {"lattice_angstrom": [[4.002, 4.002, 0.0], [-12.007, 8.005, 0.0], [-0.144, 2.246, 38.516]], "species": ["Re", "Re", "Re", "Re", "Re", "Re", "Re", "Re", "Re", "Re", "Re", "Re", "Re", "Re", "Re", "Re", "Re", "Re", "Re", "Re", "Re", "Re", "Re", "Re", "Be", "Te", "Te", "Te", "Te", "Te", "Te", "Be", "Be", "Be", "Te", "Te", "Te", "Te", "Te", "Be", "Be", "Be", "Be", "Be", "Te", "Te", "Te", "Te", "Te", "Be", "Be", "Be", "Be", "Be", "Te", "Te", "Te", "Te", "Te", "Be", "Be", "Be", "Be", "Be", "Te", "Te", "Te", "Te", "Te", "Be", "Be", "Be", "Be", "Be", "Te", "Te", "Te", "Te", "Te", "Be", "Be", "Be", "Be", "Be", "Te", "Te", "Te", "Te", "Te", "Be", "Be", "Be", "Be", "Be", "Te", "Te", "Te", "Te", "Te", "Be", "Be", "Be", "Be", "Te", "Te", "Te", "Te", "Te", "Re", "Re", "Re", "Re", "Re", "Re", "Re", "Re", "Re", "Re", "Re", "Re", "Re", "Re", "Re", "Re", "Re", "Re", "Re", "Re", "Re", "Re", "Re", "Re", "Re", "Re", "Re", "Re", "Re", "Re", "Re", "Re", "Re", "Re", "Re", "Re", "Re", "Re", "Re", "Re", "Re", "Re", "Re", "Re", "Re", "Re", "Re", "Re"], "cartesian_positions_angstrom": [[2.64, 4.842, -16.044], [-10.716, 8.146, -16.042], [-3.376, 8.818, -16.022], [-2.707, 6.148, -16.02], [-4.68, 4.147, -16.012], [-8.716, 10.161, -16.017], [-8.027, 7.488, -16.002], [0.603, 2.844, -16.008], [-5.382, 6.832, -15.988], [-6.064, 9.482, -15.986], [-0.026, 5.482, -15.969], [-1.997, 3.497, -15.949], [2.121, 3.348, -13.982], [0.151, 1.274, -13.964], [-9.208, 8.589, -13.945], [-5.871, 5.249, -13.919], [-3.857, 7.234, -13.934], [-1.16, 6.606, -13.906], [-8.501, 5.95, -13.888], [-3.13, 4.668, -13.879], [-2.472, 1.946, -13.822], [-7.184, 10.672, -13.829], [-6.516, 7.897, -13.722], [-0.499, 3.917, -13.614], [-4.74, 4.088, -12.119], [-9.026, 10.152, -11.788], [-6.918, 6.202, -11.663], [-5.988, 9.609, -11.67], [-0.025, 5.731, -11.533], [-0.326, 2.122, -11.432], [-3.549, 6.032, -11.344], [-2.088, 2.024, -9.75], [1.675, 2.051, -9.708], [-5.631, 5.992, -9.474], [-10.042, 7.982, -8.613], [-2.047, 4.045, -8.53], [-1.948, 7.899, -8.508], [1.942, 4.032, -8.434], [-5.924, 8.082, -8.46], [-8.01, 8.01, -7.154], [-11.943, 8.005, -7.093], [-3.947, 8.025, -7.064], [-3.993, 3.992, -7.074], [-0.105, 3.994, -7.056], [-0.006, 1.99, -5.652], [-8.004, 6.032, -5.661], [-8.005, 10.002, -5.679], [-0.009, 5.995, -5.64], [-3.986, 6.002, -5.642], [-6.004, 10.006, -4.245], [-2.001, 6.004, -4.245], [-6.004, 6.004, -4.245], [2.001, 2.001, -4.245], [-2.001, 2.001, -4.245], [-10.006, 8.005, -2.83], [-2.001, 8.005, -2.83], [-6.004, 8.005, -2.83], [2.001, 4.002, -2.83], [-2.001, 4.002, -2.83], [-4.002, 8.005, -1.415], [0.0, 4.002, -1.415], [-4.002, 4.002, -1.415], [-8.005, 8.005, -1.415], [4.002, 4.002, -1.415], [-8.005, 6.004, 0.0], [0.0, 6.004, 0.0], [-4.002, 6.004, 0.0], [-8.005, 10.006, 0.0], [0.0, 2.001, 0.0], [-2.001, 6.004, 1.415], [2.001, 2.001, 1.415], [-2.001, 2.001, 1.415], [-6.004, 6.004, 1.415], [-6.004, 10.006, 1.415], [-2.001, 8.005, 2.83], [2.001, 4.002, 2.83], [-2.001, 4.002, 2.83], [-6.004, 8.005, 2.83], [-10.006, 8.005, 2.83], [0.0, 4.002, 4.245], [-8.005, 8.005, 4.245], [4.002, 4.002, 4.245], [-4.002, 4.002, 4.245], [-4.002, 8.005, 4.245], [-0.003, 5.984, 5.65], [-7.991, 10.011, 5.673], [-0.003, 2.003, 5.657], [-4.013, 6.005, 5.64], [-8.011, 6.011, 5.677], [-2.021, 5.992, 7.024], [-2.005, 1.954, 7.052], [-10.002, 9.953, 7.073], [-6.001, 6.105, 7.087], [-6.001, 10.014, 7.169], [-5.958, 3.997, 8.413], [-2.067, 3.967, 8.444], [-9.927, 8.054, 8.538], [1.974, 3.977, 8.531], [-6.048, 8.006, 8.59], [-3.968, 7.887, 9.704], [-0.096, 4.004, 9.81], [0.065, 0.194, 9.755], [-4.056, 3.942, 9.91], [-3.944, 5.934, 11.248], [-0.18, 2.105, 11.322], [-0.31, 5.936, 11.349], [-7.762, 5.602, 11.5], [-7.098, 10.474, 11.6], [-2.196, 5.724, 13.379], [-5.573, 9.06, 13.5], [1.159, 2.4, 13.642], [3.171, 4.395, 13.64], [-4.178, 3.741, 13.641], [-7.528, 7.105, 13.688], [-1.488, 3.048, 13.686], [-2.811, 8.384, 13.701], [0.543, 5.06, 13.724], [-4.87, 6.412, 13.718], [-10.164, 7.773, 13.762], [-8.314, 9.678, 13.777], [-2.631, 4.224, 15.723], [-7.999, 5.508, 15.748], [-3.29, 6.834, 15.755], [-0.649, 6.194, 15.75], [-5.974, 7.548, 15.783], [0.688, 0.863, 15.796], [-1.958, 1.53, 15.782], [-6.639, 10.175, 15.808], [0.031, 3.518, 15.79], [-5.307, 4.859, 15.777], [2.691, 2.876, 15.848], [-8.636, 8.168, 15.902], [-2.854, 8.397, 18.02], [-4.171, 3.737, 18.017], [-4.843, 6.406, 18.029], [-2.178, 5.733, 18.054], [0.483, 5.082, 18.015], [3.152, 4.412, 18.081], [-10.202, 7.728, 18.051], [-1.528, 3.083, 18.038], [1.148, 2.402, 18.075], [-8.182, 9.741, 18.064], [-5.512, 9.069, 18.066], [-7.506, 7.049, 18.066], [-7.974, 5.513, 20.259], [-5.297, 4.851, 20.242], [-5.962, 7.52, 20.253], [-3.293, 6.853, 20.243], [-0.64, 6.206, 20.23], [-1.981, 1.525, 20.255], [0.698, 0.847, 20.252], [-2.649, 4.21, 20.271], [0.03, 3.538, 20.234], [2.704, 2.853, 20.261], [-6.634, 10.19, 20.259], [-8.649, 8.187, 20.263]]}, "structure_relaxed_in_r2scan": {"lattice_angstrom": [[4.002, 4.002, 0.0], [-12.007, 8.005, 0.0], [-0.141, 2.22, 38.59]], "species": ["Re", "Re", "Re", "Re", "Re", "Re", "Re", "Re", "Re", "Re", "Re", "Re", "Re", "Re", "Re", "Re", "Re", "Re", "Re", "Re", "Re", "Re", "Re", "Re", "Be", "Te", "Te", "Te", "Te", "Te", "Te", "Be", "Be", "Be", "Te", "Te", "Te", "Te", "Te", "Be", "Be", "Be", "Be", "Be", "Te", "Te", "Te", "Te", "Te", "Be", "Be", "Be", "Be", "Be", "Te", "Te", "Te", "Te", "Te", "Be", "Be", "Be", "Be", "Be", "Te", "Te", "Te", "Te", "Te", "Be", "Be", "Be", "Be", "Be", "Te", "Te", "Te", "Te", "Te", "Be", "Be", "Be", "Be", "Be", "Te", "Te", "Te", "Te", "Te", "Be", "Be", "Be", "Be", "Be", "Te", "Te", "Te", "Te", "Te", "Be", "Be", "Be", "Be", "Te", "Te", "Te", "Te", "Te", "Re", "Re", "Re", "Re", "Re", "Re", "Re", "Re", "Re", "Re", "Re", "Re", "Re", "Re", "Re", "Re", "Re", "Re", "Re", "Re", "Re", "Re", "Re", "Re", "Re", "Re", "Re", "Re", "Re", "Re", "Re", "Re", "Re", "Re", "Re", "Re", "Re", "Re", "Re", "Re", "Re", "Re", "Re", "Re", "Re", "Re", "Re", "Re"], "cartesian_positions_angstrom": [[2.617, 4.855, -16.077], [-10.713, 8.151, -16.104], [-3.392, 8.813, -16.095], [-2.721, 6.164, -16.07], [-4.682, 4.173, -16.094], [-8.761, 10.157, -16.045], [-8.028, 7.487, -16.083], [0.59, 2.858, -16.061], [-5.382, 6.857, -16.012], [-6.104, 9.511, -15.983], [-0.032, 5.485, -16.03], [-2.031, 3.492, -15.996], [2.111, 3.302, -14.045], [0.165, 1.27, -14.07], [-9.188, 8.605, -14.007], [-5.896, 5.23, -14.022], [-3.804, 7.224, -13.94], [-1.108, 6.589, -14.051], [-8.496, 5.938, -14.006], [-3.132, 4.664, -13.968], [-2.436, 1.96, -13.785], [-7.21, 10.682, -13.837], [-6.508, 7.89, -13.789], [-0.52, 3.961, -13.651], [-4.802, 4.085, -12.186], [-9.104, 10.127, -11.769], [-6.915, 6.186, -11.754], [-5.959, 9.613, -11.734], [-0.175, 5.778, -11.549], [-0.668, 2.121, -11.68], [-3.605, 5.984, -11.348], [-2.169, 2.06, -9.711], [2.213, 2.001, -9.448], [-5.6, 5.999, -9.49], [-9.995, 7.904, -8.554], [-2.048, 4.056, -8.507], [-1.959, 7.913, -8.519], [1.968, 4.064, -8.409], [-5.933, 8.063, -8.454], [-7.966, 7.97, -7.09], [-11.912, 8.027, -7.037], [-3.943, 8.023, -7.062], [-4.019, 4.003, -7.062], [-0.106, 3.99, -7.032], [0.003, 2.001, -5.642], [-7.999, 6.007, -5.641], [-8.001, 9.999, -5.674], [-0.012, 6.0, -5.646], [-3.987, 6.005, -5.646], [-6.004, 10.006, -4.245], [-2.001, 6.004, -4.245], [-6.004, 6.004, -4.245], [2.001, 2.001, -4.245], [-2.001, 2.001, -4.245], [-10.006, 8.005, -2.83], [-2.001, 8.005, -2.83], [-6.004, 8.005, -2.83], [2.001, 4.002, -2.83], [-2.001, 4.002, -2.83], [-4.002, 8.005, -1.415], [0.0, 4.002, -1.415], [-4.002, 4.002, -1.415], [-8.005, 8.005, -1.415], [4.002, 4.002, -1.415], [-8.005, 6.004, 0.0], [0.0, 6.004, 0.0], [-4.002, 6.004, 0.0], [-8.005, 10.006, 0.0], [0.0, 2.001, 0.0], [-2.001, 6.004, 1.415], [2.001, 2.001, 1.415], [-2.001, 2.001, 1.415], [-6.004, 6.004, 1.415], [-6.004, 10.006, 1.415], [-2.001, 8.005, 2.83], [2.001, 4.002, 2.83], [-2.001, 4.002, 2.83], [-6.004, 8.005, 2.83], [-10.006, 8.005, 2.83], [0.0, 4.002, 4.245], [-8.005, 8.005, 4.245], [4.002, 4.002, 4.245], [-4.002, 4.002, 4.245], [-4.002, 8.005, 4.245], [0.007, 5.99, 5.655], [-7.99, 10.01, 5.674], [0.004, 2.002, 5.659], [-4.001, 6.011, 5.642], [-8.009, 6.02, 5.673], [-2.006, 6.008, 7.024], [-1.992, 1.96, 7.048], [-9.999, 9.943, 7.068], [-5.992, 6.123, 7.062], [-5.998, 10.032, 7.149], [-5.953, 4.035, 8.401], [-2.037, 3.979, 8.45], [-9.915, 8.054, 8.55], [1.992, 3.972, 8.525], [-6.028, 8.028, 8.57], [-3.95, 7.927, 9.699], [-0.057, 4.016, 9.815], [0.068, 0.153, 9.753], [-4.031, 3.986, 9.855], [-3.911, 5.988, 11.216], [-0.179, 2.08, 11.325], [-0.29, 5.993, 11.3], [-7.758, 5.69, 11.461], [-7.193, 10.281, 11.556], [-2.191, 5.7, 13.378], [-5.575, 9.021, 13.511], [1.129, 2.421, 13.644], [3.162, 4.372, 13.695], [-4.192, 3.735, 13.676], [-7.514, 7.114, 13.712], [-1.525, 3.02, 13.67], [-2.822, 8.386, 13.66], [0.499, 5.054, 13.714], [-4.885, 6.365, 13.697], [-10.177, 7.758, 13.688], [-8.392, 9.67, 13.782], [-2.649, 4.195, 15.714], [-7.992, 5.473, 15.698], [-3.292, 6.809, 15.706], [-0.663, 6.15, 15.706], [-5.98, 7.506, 15.795], [0.683, 0.845, 15.763], [-1.988, 1.508, 15.772], [-6.625, 10.151, 15.748], [0.016, 3.477, 15.776], [-5.313, 4.855, 15.784], [2.707, 2.859, 15.842], [-8.655, 8.141, 15.876], [-2.877, 8.38, 18.047], [-4.185, 3.716, 18.032], [-4.869, 6.398, 18.056], [-2.193, 5.739, 18.094], [0.456, 5.068, 18.074], [3.13, 4.395, 18.073], [-10.21, 7.731, 18.059], [-1.544, 3.074, 18.068], [1.124, 2.391, 18.126], [-8.198, 9.724, 18.109], [-5.525, 9.089, 18.051], [-7.528, 7.051, 18.084], [-7.985, 5.491, 20.226], [-5.311, 4.839, 20.204], [-5.983, 7.511, 20.21], [-3.3, 6.836, 20.224], [-0.651, 6.197, 20.215], [-1.983, 1.506, 20.232], [0.704, 0.826, 20.231], [-2.662, 4.181, 20.229], [0.006, 3.508, 20.236], [2.704, 2.851, 20.24], [-6.642, 10.175, 20.234], [-8.672, 8.168, 20.251]]}}, {"contact_face": "(0001)", "contact_strains_percent": [0.5, -3.3], "area_angstrom2": 96.1, "formula": "Be48Re89Te54", "electron_barrier_eV": 2.32, "hole_barrier_eV": 0.09, "interface_energy_J_per_m2": 2.06, "rough_electron_barriers_at_the_semiconductors_upper_and_lower_faces_from_the_field_in_its_middle_eV": [2.64, 2.0], "k_mesh": [4, 2, 1], "largest_force_eV_per_angstrom": 0.101, "relaxation_settled": true, "thickest_mixed_layer_angstrom": 0.0, "contact_atoms": 89, "contact_atoms_over_3.6_angstrom_from_the_semiconductors": 60, "structure_from_the_learned_potential": {"lattice_angstrom": [[-8.005, 0.0, 0.0], [-4.002, -12.007, 0.0], [1.711, 5.812, 38.421]], "species": ["Re", "Re", "Re", "Re", "Re", "Re", "Re", "Re", "Re", "Re", "Re", "Re", "Re", "Re", "Re", "Re", "Re", "Re", "Re", "Re", "Re", "Re", "Re", "Re", "Re", "Re", "Re", "Re", "Re", "Te", "Te", "Te", "Te", "Te", "Te", "Be", "Be", "Be", "Be", "Be", "Te", "Te", "Te", "Te", "Te", "Te", "Be", "Be", "Be", "Be", "Be", "Be", "Te", "Te", "Te", "Te", "Te", "Te", "Be", "Be", "Be", "Be", "Be", "Be", "Te", "Te", "Te", "Te", "Te", "Te", "Be", "Be", "Be", "Be", "Be", "Be", "Te", "Te", "Te", "Te", "Te", "Te", "Be", "Be", "Be", "Be", "Be", "Be", "Te", "Te", "Te", "Te", "Te", "Te", "Be", "Be", "Be", "Be", "Be", "Be", "Te", "Te", "Te", "Te", "Te", "Te", "Be", "Be", "Be", "Be", "Be", "Be", "Te", "Te", "Te", "Te", "Te", "Te", "Be", "Be", "Be", "Te", "Te", "Te", "Te", "Te", "Te", "Be", "Be", "Be", "Be", "Re", "Re", "Re", "Re", "Re", "Re", "Re", "Re", "Re", "Re", "Re", "Re", "Re", "Re", "Re", "Re", "Re", "Re", "Re", "Re", "Re", "Re", "Re", "Re", "Re", "Re", "Re", "Re", "Re", "Re", "Re", "Re", "Re", "Re", "Re", "Re", "Re", "Re", "Re", "Re", "Re", "Re", "Re", "Re", "Re", "Re", "Re", "Re", "Re", "Re", "Re", "Re", "Re", "Re", "Re", "Re", "Re", "Re", "Re", "Re"], "cartesian_positions_angstrom": [[-6.151, -9.036, -15.83], [-6.134, -4.188, -15.812], [-7.479, -11.416, -15.786], [-2.138, -1.837, -15.79], [-4.797, -6.625, -15.759], [-8.803, -4.226, -15.746], [-3.47, -4.25, -15.744], [-7.478, -6.618, -15.767], [-8.757, -9.035, -15.729], [-10.126, -6.649, -15.71], [-7.469, -1.789, -15.722], [-4.795, -1.809, -15.702], [-3.452, -9.031, -15.71], [-4.78, -11.427, -15.695], [-10.13, -11.424, -15.625], [-2.166, -0.264, -13.693], [-6.163, -7.519, -13.708], [-2.124, -5.062, -13.614], [-6.143, -2.617, -13.624], [-8.856, -2.646, -13.63], [-7.446, -5.02, -13.646], [-4.815, -9.826, -13.604], [-4.835, -5.068, -13.618], [-3.444, -2.698, -13.606], [-3.467, -7.417, -13.561], [-10.125, -9.795, -13.554], [-4.766, -0.258, -13.506], [-8.806, -7.461, -13.505], [-7.503, -0.199, -13.316], [-7.335, -9.91, -12.289], [-3.545, -10.336, -11.266], [-4.04, -6.093, -11.236], [-7.928, -1.942, -11.23], [-8.108, -6.059, -11.24], [-4.04, -1.71, -11.196], [-5.903, -10.014, -10.041], [-6.065, -6.11, -9.867], [-2.001, -1.866, -9.838], [-2.059, -5.949, -9.748], [-5.965, -2.034, -9.714], [-10.009, -8.04, -8.576], [-5.999, -8.093, -8.532], [-5.982, -11.91, -8.486], [-2.016, -3.902, -8.477], [-6.012, -4.092, -8.471], [-5.984, 0.017, -8.49], [-8.075, -8.025, -7.127], [-3.929, -8.014, -7.121], [-8.048, -11.995, -7.078], [-11.93, -11.992, -7.074], [-8.015, -3.997, -7.044], [-4.01, -4.001, -7.038], [-8.006, -6.02, -5.675], [-8.007, -1.992, -5.656], [-4.0, -6.019, -5.668], [-3.998, -1.993, -5.654], [-8.009, -10.001, -5.662], [-3.994, -9.996, -5.659], [-6.004, -10.006, -4.245], [-6.004, -6.004, -4.245], [-10.006, -10.006, -4.245], [-2.001, -6.004, -4.245], [-2.001, -2.001, -4.245], [-6.004, -2.001, -4.245], [-6.004, -8.005, -2.83], [-6.004, -4.002, -2.83], [-10.006, -8.005, -2.83], [-2.001, -4.002, -2.83], [-2.001, 0.0, -2.83], [-6.004, 0.0, -2.83], [-4.002, -12.007, -1.415], [-4.002, -8.005, -1.415], [-8.005, -12.007, -1.415], [-8.005, -8.005, -1.415], [-8.005, -4.002, -1.415], [-4.002, -4.002, -1.415], [-4.002, -10.006, 0.0], [-4.002, -6.004, 0.0], [-8.005, -10.006, 0.0], [-8.005, -6.004, 0.0], [-8.005, -2.001, 0.0], [-4.002, -2.001, 0.0], [-6.004, -2.001, 1.415], [-10.006, -10.006, 1.415], [-2.001, -2.001, 1.415], [-6.004, -10.006, 1.415], [-6.004, -6.004, 1.415], [-2.001, -6.004, 1.415], [-6.004, 0.0, 2.83], [-10.006, -8.005, 2.83], [-2.001, 0.0, 2.83], [-6.004, -8.005, 2.83], [-6.004, -4.002, 2.83], [-2.001, -4.002, 2.83], [-4.002, -4.002, 4.245], [-8.005, -12.007, 4.245], [-8.005, -4.002, 4.245], [-4.002, -12.007, 4.245], [-4.002, -8.005, 4.245], [-8.005, -8.005, 4.245], [-4.007, -1.993, 5.647], [-8.014, -10.016, 5.659], [-8.009, -2.006, 5.655], [-3.994, -10.012, 5.651], [-3.99, -6.003, 5.646], [-8.014, -5.998, 5.651], [-2.017, -2.012, 7.094], [-10.005, -10.006, 7.117], [-6.007, -1.969, 7.095], [-10.0, -6.018, 7.111], [-6.009, -5.975, 7.066], [-6.007, -10.04, 7.084], [-5.892, -7.999, 8.419], [-2.118, -4.027, 8.537], [-10.061, -8.015, 8.534], [-10.082, -11.988, 8.574], [-1.863, -0.056, 8.497], [-5.866, -3.951, 8.468], [-7.969, -4.006, 9.46], [-7.94, -8.028, 9.602], [-7.936, -11.943, 9.575], [-7.812, -5.934, 11.016], [-7.691, -10.016, 11.128], [-4.142, -9.897, 11.257], [-8.335, -2.314, 11.406], [-4.272, -6.244, 11.351], [-4.472, -1.596, 11.501], [-6.987, -0.073, 11.88], [-1.875, -4.665, 11.821], [-9.899, -6.871, 11.918], [-9.835, -9.227, 11.986], [-4.388, -8.03, 13.457], [-5.781, -10.42, 13.524], [-8.426, -5.625, 13.684], [-5.772, -5.581, 13.6], [-1.734, -3.16, 13.632], [-3.069, -0.777, 13.729], [-8.439, -10.364, 13.762], [-4.414, -3.191, 13.72], [-3.077, -5.554, 13.701], [-7.079, -3.183, 13.753], [-11.098, -10.418, 13.758], [-0.428, -0.82, 13.747], [-5.724, -0.766, 13.754], [-7.077, -8.008, 13.789], [-9.764, -7.977, 13.899], [-4.425, -6.444, 15.775], [-5.727, -8.838, 15.766], [-8.422, -4.017, 15.816], [-7.077, -11.219, 15.866], [-7.082, -6.412, 15.844], [-4.438, -11.226, 15.865], [-5.74, -4.052, 15.888], [-1.751, -1.633, 15.877], [-3.079, -4.014, 15.883], [-4.42, -1.628, 15.887], [-7.08, -1.625, 15.886], [-3.112, -8.836, 15.931], [-9.754, -11.231, 15.951], [-9.749, -6.386, 15.969], [-8.399, -8.841, 15.944], [-3.1, -5.616, 18.147], [-5.742, -5.634, 18.14], [-4.426, -8.01, 18.165], [-8.406, -5.603, 18.179], [-7.065, -8.009, 18.131], [-5.751, -10.405, 18.144], [-9.756, -8.016, 18.164], [-8.416, -10.42, 18.188], [-3.079, -0.811, 18.133], [-11.096, -10.419, 18.162], [-5.755, -0.827, 18.179], [-4.41, -3.213, 18.149], [-8.421, -0.807, 18.151], [-7.095, -3.22, 18.129], [-1.738, -3.222, 18.17], [-3.071, -4.032, 20.397], [-5.756, -4.034, 20.302], [-4.41, -6.421, 20.419], [-8.409, -4.035, 20.46], [-7.09, -6.429, 20.421], [-5.761, -8.836, 20.392], [-9.749, -6.412, 20.395], [-8.418, -8.804, 20.396], [-7.08, -11.236, 20.382], [-11.082, -8.828, 20.399], [-9.757, -11.232, 20.389], [-4.412, -1.624, 20.395], [-4.421, -11.242, 20.392], [-7.093, -1.643, 20.406], [-1.743, -1.631, 20.397]]}, "structure_relaxed_in_r2scan": {"lattice_angstrom": [[-8.005, 0.0, 0.0], [-4.002, -12.007, 0.0], [1.805, 5.852, 38.436]], "species": ["Re", "Re", "Re", "Re", "Re", "Re", "Re", "Re", "Re", "Re", "Re", "Re", "Re", "Re", "Re", "Re", "Re", "Re", "Re", "Re", "Re", "Re", "Re", "Re", "Re", "Re", "Re", "Re", "Re", "Te", "Te", "Te", "Te", "Te", "Te", "Be", "Be", "Be", "Be", "Be", "Te", "Te", "Te", "Te", "Te", "Te", "Be", "Be", "Be", "Be", "Be", "Be", "Te", "Te", "Te", "Te", "Te", "Te", "Be", "Be", "Be", "Be", "Be", "Be", "Te", "Te", "Te", "Te", "Te", "Te", "Be", "Be", "Be", "Be", "Be", "Be", "Te", "Te", "Te", "Te", "Te", "Te", "Be", "Be", "Be", "Be", "Be", "Be", "Te", "Te", "Te", "Te", "Te", "Te", "Be", "Be", "Be", "Be", "Be", "Be", "Te", "Te", "Te", "Te", "Te", "Te", "Be", "Be", "Be", "Be", "Be", "Be", "Te", "Te", "Te", "Te", "Te", "Te", "Be", "Be", "Be", "Te", "Te", "Te", "Te", "Te", "Te", "Be", "Be", "Be", "Be", "Re", "Re", "Re", "Re", "Re", "Re", "Re", "Re", "Re", "Re", "Re", "Re", "Re", "Re", "Re", "Re", "Re", "Re", "Re", "Re", "Re", "Re", "Re", "Re", "Re", "Re", "Re", "Re", "Re", "Re", "Re", "Re", "Re", "Re", "Re", "Re", "Re", "Re", "Re", "Re", "Re", "Re", "Re", "Re", "Re", "Re", "Re", "Re", "Re", "Re", "Re", "Re", "Re", "Re", "Re", "Re", "Re", "Re", "Re", "Re"], "cartesian_positions_angstrom": [[-6.201, -9.041, -15.831], [-6.165, -4.188, -15.836], [-7.499, -11.372, -15.812], [-2.169, -1.84, -15.843], [-4.82, -6.62, -15.759], [-8.832, -4.223, -15.806], [-3.498, -4.25, -15.777], [-7.503, -6.584, -15.77], [-8.791, -9.042, -15.81], [-10.166, -6.66, -15.752], [-7.499, -1.782, -15.72], [-4.798, -1.811, -15.727], [-3.494, -9.021, -15.77], [-4.788, -11.438, -15.723], [-10.172, -11.434, -15.726], [-2.181, -0.243, -13.72], [-6.191, -7.528, -13.689], [-2.155, -5.056, -13.706], [-6.154, -2.623, -13.679], [-8.856, -2.636, -13.692], [-7.497, -5.004, -13.659], [-4.837, -9.829, -13.657], [-4.84, -5.053, -13.666], [-3.48, -2.692, -13.629], [-3.518, -7.396, -13.592], [-10.182, -9.804, -13.664], [-4.794, -0.251, -13.579], [-8.787, -7.505, -13.595], [-7.502, -0.239, -13.308], [-7.323, -9.911, -12.267], [-3.536, -10.355, -11.303], [-3.96, -6.073, -11.243], [-8.011, -1.966, -11.212], [-8.027, -6.147, -11.248], [-4.099, -1.683, -11.206], [-5.891, -10.027, -9.995], [-5.998, -6.117, -9.867], [-2.054, -1.875, -9.827], [-1.994, -5.963, -9.76], [-6.022, -2.037, -9.72], [-9.995, -8.039, -8.565], [-5.974, -8.094, -8.527], [-6.002, -11.924, -8.482], [-2.016, -3.919, -8.487], [-6.015, -4.093, -8.488], [-6.012, 0.006, -8.492], [-8.062, -8.022, -7.113], [-3.918, -8.014, -7.103], [-8.063, -11.999, -7.07], [-11.951, -11.997, -7.061], [-8.014, -4.0, -7.045], [-4.012, -4.007, -7.043], [-8.004, -6.018, -5.679], [-8.01, -1.996, -5.66], [-4.002, -6.016, -5.672], [-4.002, -1.998, -5.664], [-8.014, -10.004, -5.665], [-3.992, -9.999, -5.658], [-6.004, -10.006, -4.245], [-6.004, -6.004, -4.245], [-10.006, -10.006, -4.245], [-2.001, -6.004, -4.245], [-2.001, -2.001, -4.245], [-6.004, -2.001, -4.245], [-6.004, -8.005, -2.83], [-6.004, -4.002, -2.83], [-10.006, -8.005, -2.83], [-2.001, -4.002, -2.83], [-2.001, 0.0, -2.83], [-6.004, 0.0, -2.83], [-4.002, -12.007, -1.415], [-4.002, -8.005, -1.415], [-8.005, -12.007, -1.415], [-8.005, -8.005, -1.415], [-8.005, -4.002, -1.415], [-4.002, -4.002, -1.415], [-4.002, -10.006, 0.0], [-4.002, -6.004, 0.0], [-8.005, -10.006, 0.0], [-8.005, -6.004, 0.0], [-8.005, -2.001, 0.0], [-4.002, -2.001, 0.0], [-6.004, -2.001, 1.415], [-10.006, -10.006, 1.415], [-2.001, -2.001, 1.415], [-6.004, -10.006, 1.415], [-6.004, -6.004, 1.415], [-2.001, -6.004, 1.415], [-6.004, 0.0, 2.83], [-10.006, -8.005, 2.83], [-2.001, 0.0, 2.83], [-6.004, -8.005, 2.83], [-6.004, -4.002, 2.83], [-2.001, -4.002, 2.83], [-4.002, -4.002, 4.245], [-8.005, -12.007, 4.245], [-8.005, -4.002, 4.245], [-4.002, -12.007, 4.245], [-4.002, -8.005, 4.245], [-8.005, -8.005, 4.245], [-4.025, -1.984, 5.652], [-8.014, -10.019, 5.669], [-8.009, -2.0, 5.653], [-3.983, -10.017, 5.649], [-3.982, -6.004, 5.642], [-8.009, -6.004, 5.656], [-2.022, -1.992, 7.051], [-10.015, -10.013, 7.12], [-6.023, -1.976, 7.096], [-10.003, -6.006, 7.1], [-5.992, -5.974, 7.042], [-5.991, -10.028, 7.056], [-5.83, -7.995, 8.414], [-2.142, -3.989, 8.493], [-10.018, -8.03, 8.532], [-10.07, -11.988, 8.647], [-1.847, -0.031, 8.462], [-5.877, -3.961, 8.449], [-7.994, -4.045, 9.382], [-7.875, -8.042, 9.559], [-7.886, -11.949, 9.575], [-7.897, -5.966, 10.933], [-7.667, -10.008, 11.094], [-4.191, -9.867, 11.211], [-8.252, -2.324, 11.395], [-4.267, -6.005, 11.263], [-4.38, -1.66, 11.446], [-6.792, -0.025, 11.711], [-1.853, -4.604, 11.762], [-10.024, -6.867, 11.834], [-9.845, -9.221, 11.935], [-4.256, -7.954, 13.236], [-5.755, -10.354, 13.462], [-8.326, -5.624, 13.642], [-5.663, -5.542, 13.681], [-1.65, -3.139, 13.653], [-3.003, -0.752, 13.702], [-8.366, -10.32, 13.744], [-4.334, -3.152, 13.72], [-3.0, -5.518, 13.714], [-6.98, -3.184, 13.718], [-11.078, -10.402, 13.737], [-0.338, -0.802, 13.689], [-5.668, -0.723, 13.699], [-6.94, -7.955, 13.793], [-9.699, -7.96, 13.849], [-4.327, -6.398, 15.749], [-5.633, -8.781, 15.756], [-8.338, -3.969, 15.752], [-7.011, -11.173, 15.812], [-7.011, -6.367, 15.833], [-4.374, -11.189, 15.797], [-5.662, -4.01, 15.934], [-1.678, -1.587, 15.853], [-3.003, -3.975, 15.837], [-4.347, -1.571, 15.806], [-7.016, -1.578, 15.826], [-3.034, -8.767, 15.836], [-9.691, -11.196, 15.888], [-9.646, -6.355, 15.926], [-8.324, -8.803, 15.894], [-3.037, -5.574, 18.125], [-5.676, -5.584, 18.151], [-4.346, -7.961, 18.207], [-8.344, -5.566, 18.184], [-7.011, -7.954, 18.128], [-5.687, -10.362, 18.154], [-9.686, -7.978, 18.135], [-8.352, -10.364, 18.177], [-3.021, -0.752, 18.135], [-11.04, -10.366, 18.131], [-5.687, -0.777, 18.171], [-4.336, -3.135, 18.152], [-8.351, -0.758, 18.149], [-7.047, -3.16, 18.135], [-1.679, -3.185, 18.176], [-3.023, -3.996, 20.387], [-5.699, -3.991, 20.207], [-4.344, -6.377, 20.409], [-8.357, -3.991, 20.439], [-7.02, -6.393, 20.399], [-5.697, -8.794, 20.31], [-9.693, -6.377, 20.27], [-8.358, -8.77, 20.357], [-7.023, -11.2, 20.341], [-11.016, -8.787, 20.351], [-9.695, -11.204, 20.322], [-4.364, -1.598, 20.396], [-4.356, -11.206, 20.347], [-7.025, -1.6, 20.379], [-1.692, -1.588, 20.298]]}}], "notes_on_the_results": {"notes": ["in cells 1 and 2 the two interfaces together are rich in the semiconductor's anions, as the search could choose among a face's endings and add atoms; a real contact with fewer to draw on could have another barrier", "the chemical potentials given are in the middle of the range that the two crystals allow; the search could add or remove atoms at those, as if from a reservoir, and the interface energy includes what that gained; had the two crystals been their only source, with pure elements left over, the same cells would give about 2.3 J/m², or less if those elements reacted in turn", "at hole barriers under 0.00 eV the Fermi level is inside r²SCAN's own valence band, whose holes may hold the barrier up"]}, "run_times": ["structure search with the learned potential PET-MAD, 6 runs (99 to 196 atoms): 470 to 1,093 s each on 16 vCPUs (AMD EPYC).", "r²SCAN relaxation in our DFT code, 2 runs (156 to 191 atoms): 539 to 872 s each on 16 vCPUs (AMD EPYC).", "r²SCAN single point in our DFT code (156 atoms): 1,401 s on 16 vCPUs (AMD EPYC).", "r²SCAN single point in our DFT code (191 atoms): 109 s on 60 vCPUs (AMD EPYC)."]}